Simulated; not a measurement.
{"formula": "ZrIrSn", "space_group": "P-62c", "property": "relaxed structure and ground state", "method": {"name": "OFR2", "program": "VASP 6.6.1", "in_general": "The crystal is relaxed with density functional theory in VASP, a plane-wave PAW code, using OFR2, a meta-GGA functional that takes the density's Laplacian in place of the orbitals' kinetic energy, with spin. DFT starts from a learned potential's guess (PET-MAD or PET-OMat) where that lies near the starting structure, and from the starting structure too where the guess goes far. A few collinear magnetic orders are tried wherever a moment survives, and the relaxation keeps the starting symmetry unless such an order lowers it. All this is at 0 K, for perfectly ordered crystals, without zero-point energy, spin–orbit coupling, a Hubbard U or long-range dispersion forces. VASP gives the energies, forces and stresses, and our own optimiser moves the atoms and the cell, with the stress corrected for the finite cutoff. In our tests 14 of 17 magnets with up to four atoms gave a result, for 4 to 38 core-hours each, and most larger ones hadn't after three hours on 16 CPUs. Its stress missed its energy's slope by enough to move the volumes of elemental H, Mn and Fe by 4 to 5%, and its forces on Zr were noisy by up to 0.08 eV/Å. Two elements that it doesn't take here converged in it to energies that seem too low by over 0.1 eV per atom, and a compound could do the same.", "caveats": ["In our tests this functional took one or more elements, which it isn't run on, to energies that seem too low by over 0.1 eV per atom. A compound could do the same."]}, "structure": {"cell": {"a": 7.314, "c": 7.364}, "sites": [["Zr", "6h", 0.0185, 0.4073, 0.25], ["Ir", "2b", 0, 0, 0.25], ["Ir", "4f", "1/3", "2/3", 0.5378], ["Sn", "6g", 0.7309, 0, 0]], "relaxed_in": "OFR2", "starting_structure": "a calculated one from the Materials Project", "before_relaxation": {"space_group": "P-62c", "cell": {"a": 7.352, "c": 7.406}, "sites": [["Zr", "6h", 0.0189, 0.4045, 0.25], ["Ir", "2b", 0, 0, 0.25], ["Ir", "4f", "1/3", "2/3", 0.5385], ["Sn", "6g", 0.7296, 0, 0]]}}, "values": {"volume_Å3_per_atom": 18.95, "density_g_per_cm3": 11.74, "formation_energy_eV_per_atom": -0.807, "band_gap_eV": 0.0, "magnetic_order": "none"}, "notes_on_the_results": {"notes": ["Relaxed ZrIrSn: space group P-62c, 18 atoms in the primitive cell, 18.95 Å³ per atom, 11.74 g/cm³", "Neighbours: Zr has 5 Ir (2 at 2.82, 1 at 2.91 and 2 at 3.00 Å), 6 Sn (2 at 3.05, 2 at 3.10 and 2 at 3.23 Å) and 4 Zr at 3.69 Å. Ir1 has 6 Sn at 2.70 Å and 3 Zr at 2.91 Å. Ir2 has 3 Sn at 2.72 Å, 6 Zr (3 at 2.82 and 3 at 3.00 Å) and 1 Ir at 3.13 Å. Sn has 4 Ir (2 at 2.70 and 2 at 2.72 Å) and 6 Zr (2 at 3.05, 2 at 3.10 and 2 at 3.23 Å). The shortest Sn–Sn distance is 3.41 Å.", "Formation energy: −0.807 eV per atom, from hcp Zr (space group P6_3/mmc), fcc Ir (space group Fm-3m) and grey Sn (space group Fd-3m).", "Magnetism: no moments. No lower state came from starting with parallel spins.", "Band gap (OFR2): none, so it is a metal. The density of states at the Fermi level, averaged over about 0.1 eV, is 0.44 per eV per atom."]}, "run_times": {"this_calculation": ["The learned potential PET-MAD, first guess at the structure, which DFT may not use (18 atoms): 11 s on 4 vCPUs (AMD EPYC).", "VASP, OFR2 single point, 2 runs (18 atoms, light settings): 2.0 h (5×5×5 k-mesh) and 2.4 h (3×3×3 k-mesh, spin-polarised) on 4 vCPUs (AMD EPYC).", "VASP, OFR2 single point, 2 runs (18 atoms): 99 min (5×5×5 k-mesh, spin-polarised, light settings) and 1.8 h (6×6×6 k-mesh) on 16 vCPUs.", "The learned potential PET-OMat, finite-difference Hessian to precondition DFT's relaxation (18 atoms): 14 s on 4 vCPUs (AMD EPYC).", "VASP, OFR2 relaxation (18 atoms, 4×4×4 k-mesh, 13 steps): 2.5 h on 16 vCPUs (AMD EPYC).", "VASP, OFR2 single point with band energies (18 atoms, 162 k-points, bands at 58 k-points): 2.3 h on 16 vCPUs (AMD EPYC).", "Together these used 151 vCPU-hours."]}}